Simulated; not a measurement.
{"formula": "C13H8Br3NO", "space_group": "P-1", "property": "effective masses", "method": {"name": "r²SCAN+rVV10 without spin–orbit coupling or phonons, as the bare bands' conductivity masses, averaged over each edge's carriers at 300 K", "program": "The DFT code and BoltzTraP2 26.3.1"}, "notes": ["A carrier's mass is the harmonic mean over directions.", "The distance to the next band is the least at one k-point, among the states within 0.1 eV of the edge.", "A density-of-states mass gives the effective density of states at 300 K, and can lie under the conductivity mass where a band isn't parabolic.", "Coordinates of k are in the reciprocal axes of the conventional cell.", "The remaining notes are on the crystal's structure and ground state.", "In a crystal of molecules, the gap in r²SCAN+rVV10 was typically 35 to 45% narrower than by G₀W₀ in our tests."], "structure": {"cell": {"a": 7.776, "b": 8.468, "c": 10.903, "alpha": 87.07, "beta": 74.31, "gamma": 66.08}, "sites": [["C", "2i", 0.0179, 0.1054, 0.1578], ["C", "2i", 0.035, 0.6614, 0.6512], ["C", "2i", 0.0727, 0.1618, 0.356], ["C", "2i", 0.087, 0.7179, 0.8474], ["C", "2i", 0.0974, 0.0457, 0.259], ["C", "2i", 0.1142, 0.5999, 0.7527], ["C", "2i", 0.267, 0.9564, 0.4715], ["C", "2i", 0.3146, 0.0424, 0.6697], ["C", "2i", 0.3491, 0.912, 0.5784], ["C", "2i", 0.4056, 0.9931, 0.7685], ["C", "2i", 0.4534, 0.304, 0.3078], ["C", "2i", 0.4671, 0.739, 0.5903], ["C", "2i", 0.4814, 0.1785, 0.218], ["H", "2i", 0.0392, 0.0136, 0.0838], ["H", "2i", 0.0544, 0.5713, 0.5763], ["H", "2i", 0.1789, 0.9077, 0.2607], ["H", "2i", 0.1934, 0.4624, 0.7579], ["H", "2i", 0.1549, 0.2089, 0.5815], ["H", "2i", 0.3103, 0.8503, 0.4011], ["H", "2i", 0.4142, 0.2132, 0.1401], ["H", "2i", 0.4931, 0.6412, 0.519], ["O", "2i", 0.2023, 0.2069, 0.6608], ["N", "2i", 0.1504, 0.1136, 0.4606], ["Br", "2i", 0.1932, 0.6379, 0.9878], ["Br", "2i", 0.3004, 0.5396, 0.289], ["Br", "2i", 0.3756, 0.1701, 0.8816]], "relaxed_in": "r²SCAN+rVV10", "starting_structure": "a measured one from the Crystallography Open Database"}, "values": {"electron_mass_mₑ": 8.7, "electron_masses_by_direction_mₑ": {"at 7° from a": 4.0, "at 10° from the normal to the ac plane": 14, "at 5° from the normal to the ab plane": 40}, "electron_density_of_states_mass_mₑ": 6.8, "effective_density_of_conduction_states_at_300_K_per_cm3": 4.5e+20, "conduction_bottom_at": "Γ", "distance_to_the_next_conduction_band_eV": 0.23, "hole_mass_mₑ": 4.7, "hole_masses_by_direction_mₑ": {"at 12° from [1−10]": 2.3, "at 20° from a": 6.7, "at 9° from the normal to the ab plane": 22}, "hole_density_of_states_mass_mₑ": 6.0, "effective_density_of_valence_states_at_300_K_per_cm3": 3.7e+20, "valence_top_at": "near k = (0.19, −0.38, 0.33)", "distance_to_the_next_valence_band_eV": 0.02}, "ground_state": {"method": "r²SCAN+rVV10", "program": "dft", "energy_above_hull_meV_per_atom": 293, "magnetic_order": "none"}, "notes_on_the_results": {"notes": ["The remaining notes are on the crystal's structure and ground state.", "Its volume ends 5% smaller than in the measured structure from which it began. The calculation leaves out thermal and zero-point expansion."], "on_the_method": {"known_error": "We have no test on crystals of molecules or on bands as narrow as its electrons' and holes', whose masses depend strongly on the functional, and whose real carriers often hop as small polarons."}}, "run_times": {"this_property": ["r²SCAN+rVV10 single point with band energies, 6 runs (52 atoms, 18 k-points): from 11 s (bands at 1 k-point) to 85 s (bands at 300 k-points) on 16 vCPUs, summing to 4.1 min.", "BoltzTraP2, band interpolation and Boltzmann transport (52 atoms, 5 bands, 419 irreducible k-points): 5 s on 4 vCPUs (AMD EPYC).", "Together these used 66 vCPU-minutes."]}}